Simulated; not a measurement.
{"series": "elimination from an adsorbed fragment, as the site changes (reaction: AsH₂* + H* → AsH* + H₂(g); crystal: Si; face: (001)-2×1; cover of the other sites: H)", "what_changes": "the site", "about": "These values are gathered from the members' own records, and the series may have further members that aren't given here. A pair of members is compared in the methods that have both. The methods disagree on it if two put it in opposite orders, each by more than any stated margin, and it's otherwise too close to tell if one is within that margin. Signs are counted likewise. A percentage is null where the mean size is within the margin. Agreement between methods doesn't show that they're right.", "quantities": [{"quantity": "the barrier from the lowest earlier minimum on the surface to the saddle, in eV", "methods_and_checks": [{"for": ["at neighbouring atoms of two dimers in one row (Si–AsH₂ and Si–H)"], "about": "Plane-wave PAW DFT on slabs in the DFT code, with no zero-point terms. A learned potential proposed the structures, r²SCAN+rVV10 converged them, and any other method is a single point on those. This sort of step hasn't been checked against measurements. Where 17 of our saddles' energies from the gas were set against experiments, mostly for small molecules on silicon and metals, r²SCAN+rVV10 was off by 0.38 eV on average (70% of their mean size), and too low in 16. On the same structures the error was 0.30 eV (55%) in rev-vdW-DF2, 0.28 eV (51%) in RPBE. RPBE has no dispersion term, so can put a state that dispersion binds, as it does a large adsorbed molecule, far too high. The methods' agreement is therefore also counted without it."}, {"for": ["at the two atoms of one dimer (Si–AsH₂ and Si–H)"], "about": "Plane-wave PAW DFT on slabs in the DFT code, with no zero-point terms. A learned potential proposed the structures, r²SCAN+rVV10 converged them, and any other method is a single point on those. This sort of step hasn't been checked against measurements. Where 17 of our saddles' energies from the gas were set against experiments, mostly for small molecules on silicon and metals, r²SCAN+rVV10 was off by 0.38 eV on average (70% of their mean size), and too low in 16. On the same structures the error was 0.30 eV (55%) in rev-vdW-DF2, 0.28 eV (51%) in RPBE. RPBE has no dispersion term, so can put a state that dispersion binds, as it does a large adsorbed molecule, far too high. The methods' agreement is therefore also counted without it. A value “on a cluster” is a hybrid's on the slab, corrected to the named method on a cluster that is cut from it, and so isn't independent of that hybrid's."}], "members": [{"member": "at neighbouring atoms of two dimers in one row (Si–AsH₂ and Si–H)", "note": "Its own record lists a doubt. Its saddle is very loose, or another motion's.", "r²SCAN+rVV10": 2.07, "HSE06-D3(BJ)": 2.09, "rev-vdW-DF2": 1.99, "RPBE": 1.96}, {"member": "at the two atoms of one dimer (Si–AsH₂ and Si–H)", "note": "Its own record lists a doubt.", "r²SCAN+rVV10": 2.49, "CCSD(T) on a cluster": 2.61, "HSE06-D3(BJ)": 2.51, "rev-vdW-DF2": 2.25, "RPBE": 2.28, "ωB97M-V on a cluster": 2.53}], "agreement": {"margin": 0.03, "all methods but RPBE and CCSD(T) on a cluster and ωB97M-V on a cluster": {"on_each_member's_sign": {"agree": 2, "disagree": 0}, "on_each_pair's_order": {"agree": 1, "disagree": 0}}, "all methods": {"on_each_member's_sign": {"agree": 2, "disagree": 0}, "on_each_pair's_order": {"agree": 1, "disagree": 0}}, "HSE06-D3(BJ) against r²SCAN+rVV10": {"on_each_member's_sign": {"agree": 2, "disagree": 0}, "on_each_pair's_order": {"agree": 1, "disagree": 0}, "mean_difference": 0.02, "mean_absolute_difference_as_percent_of_the_mean_size": 0.9, "mean_absolute_difference_in_changes_between_members_as_percent_of_their_mean_size": 0.0}, "rev-vdW-DF2 against r²SCAN+rVV10": {"on_each_member's_sign": {"agree": 2, "disagree": 0}, "on_each_pair's_order": {"agree": 1, "disagree": 0}, "mean_difference": -0.16, "mean_absolute_difference_as_percent_of_the_mean_size": 7.0, "mean_absolute_difference_in_changes_between_members_as_percent_of_their_mean_size": 38.1}, "RPBE against r²SCAN+rVV10": {"on_each_member's_sign": {"agree": 2, "disagree": 0}, "on_each_pair's_order": {"agree": 1, "disagree": 0}, "mean_difference": -0.16, "mean_absolute_difference_as_percent_of_the_mean_size": 7.0, "mean_absolute_difference_in_changes_between_members_as_percent_of_their_mean_size": 23.8}}}, {"quantity": "the largest rise on the whole way from the reactants to the products, any desorption included, in eV", "methods_and_checks": [{"for": ["at neighbouring atoms of two dimers in one row (Si–AsH₂ and Si–H)"], "about": "Plane-wave PAW DFT on slabs in the DFT code, with no zero-point terms. A learned potential proposed the structures, r²SCAN+rVV10 converged them, and any other method is a single point on those. This sort of step hasn't been checked against measurements. Where 17 of our saddles' energies from the gas were set against experiments, mostly for small molecules on silicon and metals, r²SCAN+rVV10 was off by 0.38 eV on average (70% of their mean size), and too low in 16. On the same structures the error was 0.30 eV (55%) in rev-vdW-DF2, 0.28 eV (51%) in RPBE. RPBE has no dispersion term, so can put a state that dispersion binds, as it does a large adsorbed molecule, far too high. The methods' agreement is therefore also counted without it."}, {"for": ["at the two atoms of one dimer (Si–AsH₂ and Si–H)"], "about": "Plane-wave PAW DFT on slabs in the DFT code, with no zero-point terms. A learned potential proposed the structures, r²SCAN+rVV10 converged them, and any other method is a single point on those. This sort of step hasn't been checked against measurements. Where 17 of our saddles' energies from the gas were set against experiments, mostly for small molecules on silicon and metals, r²SCAN+rVV10 was off by 0.38 eV on average (70% of their mean size), and too low in 16. On the same structures the error was 0.30 eV (55%) in rev-vdW-DF2, 0.28 eV (51%) in RPBE. RPBE has no dispersion term, so can put a state that dispersion binds, as it does a large adsorbed molecule, far too high. The methods' agreement is therefore also counted without it. A value “on a cluster” is a hybrid's on the slab, corrected to the named method on a cluster that is cut from it, and so isn't independent of that hybrid's."}], "members": [{"member": "at neighbouring atoms of two dimers in one row (Si–AsH₂ and Si–H)", "note": "Its own record lists a doubt. Its saddle is very loose, or another motion's.", "r²SCAN+rVV10": 2.07, "HSE06-D3(BJ)": 2.11, "rev-vdW-DF2": 2.02, "RPBE": 1.96}, {"member": "at the two atoms of one dimer (Si–AsH₂ and Si–H)", "note": "Its own record lists a doubt.", "r²SCAN+rVV10": 2.49, "CCSD(T) on a cluster": 2.61, "HSE06-D3(BJ)": 2.51, "rev-vdW-DF2": 2.25, "RPBE": 2.28, "ωB97M-V on a cluster": 2.53}], "agreement": {"margin": 0.03, "all methods but RPBE and CCSD(T) on a cluster and ωB97M-V on a cluster": {"on_each_member's_sign": {"agree": 2, "disagree": 0}, "on_each_pair's_order": {"agree": 1, "disagree": 0}}, "all methods": {"on_each_member's_sign": {"agree": 2, "disagree": 0}, "on_each_pair's_order": {"agree": 1, "disagree": 0}}, "HSE06-D3(BJ) against r²SCAN+rVV10": {"on_each_member's_sign": {"agree": 2, "disagree": 0}, "on_each_pair's_order": {"agree": 1, "disagree": 0}, "mean_difference": 0.03, "mean_absolute_difference_as_percent_of_the_mean_size": 1.3, "mean_absolute_difference_in_changes_between_members_as_percent_of_their_mean_size": 4.8}, "rev-vdW-DF2 against r²SCAN+rVV10": {"on_each_member's_sign": {"agree": 2, "disagree": 0}, "on_each_pair's_order": {"agree": 1, "disagree": 0}, "mean_difference": -0.145, "mean_absolute_difference_as_percent_of_the_mean_size": 6.4, "mean_absolute_difference_in_changes_between_members_as_percent_of_their_mean_size": 45.2}, "RPBE against r²SCAN+rVV10": {"on_each_member's_sign": {"agree": 2, "disagree": 0}, "on_each_pair's_order": {"agree": 1, "disagree": 0}, "mean_difference": -0.16, "mean_absolute_difference_as_percent_of_the_mean_size": 7.0, "mean_absolute_difference_in_changes_between_members_as_percent_of_their_mean_size": 23.8}}}, {"quantity": "the reaction energy, in eV", "methods_and_checks": [{"for": ["at neighbouring atoms of two dimers in one row (Si–AsH₂ and Si–H)"], "about": "Plane-wave PAW DFT on slabs in the DFT code, with no zero-point terms. A learned potential proposed the structures, r²SCAN+rVV10 converged them, and any other method is a single point on those. This sort of step hasn't been checked against measurements. Where 17 of our saddles' energies from the gas were set against experiments, mostly for small molecules on silicon and metals, r²SCAN+rVV10 was off by 0.38 eV on average (70% of their mean size), and too low in 16. On the same structures the error was 0.30 eV (55%) in rev-vdW-DF2, 0.28 eV (51%) in RPBE. RPBE has no dispersion term, so can put a state that dispersion binds, as it does a large adsorbed molecule, far too high. The methods' agreement is therefore also counted without it."}, {"for": ["at the two atoms of one dimer (Si–AsH₂ and Si–H)"], "about": "Plane-wave PAW DFT on slabs in the DFT code, with no zero-point terms. A learned potential proposed the structures, r²SCAN+rVV10 converged them, and any other method is a single point on those. This sort of step hasn't been checked against measurements. Where 17 of our saddles' energies from the gas were set against experiments, mostly for small molecules on silicon and metals, r²SCAN+rVV10 was off by 0.38 eV on average (70% of their mean size), and too low in 16. On the same structures the error was 0.30 eV (55%) in rev-vdW-DF2, 0.28 eV (51%) in RPBE. RPBE has no dispersion term, so can put a state that dispersion binds, as it does a large adsorbed molecule, far too high. The methods' agreement is therefore also counted without it. A value “on a cluster” is a hybrid's on the slab, corrected to the named method on a cluster that is cut from it, and so isn't independent of that hybrid's."}], "members": [{"member": "at neighbouring atoms of two dimers in one row (Si–AsH₂ and Si–H)", "note": "Its own record lists a doubt.", "r²SCAN+rVV10": 1.25, "HSE06-D3(BJ)": 1.29, "rev-vdW-DF2": 1.07, "RPBE": 0.98}, {"member": "at the two atoms of one dimer (Si–AsH₂ and Si–H)", "note": "Its own record lists a doubt.", "r²SCAN+rVV10": 0.93, "CCSD(T) on a cluster": 1.02, "HSE06-D3(BJ)": 1.0, "rev-vdW-DF2": 0.85, "RPBE": 0.78, "ωB97M-V on a cluster": 1.08}], "agreement": {"margin": 0.03, "all methods but RPBE and CCSD(T) on a cluster and ωB97M-V on a cluster": {"on_each_member's_sign": {"agree": 2, "disagree": 0}, "on_each_pair's_order": {"agree": 1, "disagree": 0}}, "all methods": {"on_each_member's_sign": {"agree": 2, "disagree": 0}, "on_each_pair's_order": {"agree": 1, "disagree": 0}}, "HSE06-D3(BJ) against r²SCAN+rVV10": {"on_each_member's_sign": {"agree": 2, "disagree": 0}, "on_each_pair's_order": {"agree": 1, "disagree": 0}, "mean_difference": 0.055, "mean_absolute_difference_as_percent_of_the_mean_size": 5.0, "mean_absolute_difference_in_changes_between_members_as_percent_of_their_mean_size": 9.4}, "rev-vdW-DF2 against r²SCAN+rVV10": {"on_each_member's_sign": {"agree": 2, "disagree": 0}, "on_each_pair's_order": {"agree": 1, "disagree": 0}, "mean_difference": -0.13, "mean_absolute_difference_as_percent_of_the_mean_size": 11.9, "mean_absolute_difference_in_changes_between_members_as_percent_of_their_mean_size": 31.2}, "RPBE against r²SCAN+rVV10": {"on_each_member's_sign": {"agree": 2, "disagree": 0}, "on_each_pair's_order": {"agree": 1, "disagree": 0}, "mean_difference": -0.21, "mean_absolute_difference_as_percent_of_the_mean_size": 19.3, "mean_absolute_difference_in_changes_between_members_as_percent_of_their_mean_size": 37.5}}}]}